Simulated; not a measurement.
{"subject": "a clean grain boundary", "material": "Re (hcp)", "boundary": "(11-26)[1-100] symmetric tilt boundary", "method": "Plane-wave PAW DFT in our DFT code, at 0 K, without vibrations or spin–orbit coupling. The cell is a periodic bicrystal of 76 atoms, with two equivalent boundaries about 13 Å apart. r²SCAN relaxed its atoms (to 0.01 eV/Å, from a shaken start in place of the program's test for saddles) and its third vector, with the other two held at r²SCAN's bulk lattice. The boundary's energy is the bicrystal's excess over the perfect crystal, on the same k-points in the plane. The work of separation is the energy to part one boundary into two faces in the same repeat, so it has no plastic work and no larger reconstruction. The faces are as the cut leaves them, and may keep part of the boundary. r²SCAN relaxed the faces on a coarser mesh, and their energy is on the bicrystal's. The values in PBEsol and RPBE are single points on r²SCAN's structures, scaled evenly to each method's own bulk volume. The bicrystal's mesh has 80 k-points, a Gaussian smearing of 0.15 eV is extrapolated to none, and the smooth cutoff's middle is 450 eV in r²SCAN, 450 eV in PBEsol and 450 eV in RPBE. The search for lower electronic states was on for these energies.", "search": "Potentials only proposed the structures. 544 trials, many with annealing, varied the grains' slide and the boundary's number of atoms, in repeats of up to 2 coincidence cells. Most ran on the learned potential NEP89, and the learned potential PET-MAD ranked the best. The first two searches, which were independent, ended on the same energy. r²SCAN relaxed 3 candidates, and this is the lowest that ended soundly, or the simplest within 0.003 J/m² plus 0.7% of it. The cut is the weakest that the potential found among 65 flat and wavy ones, with the two weakest compared in r²SCAN.", "lab_check": "This sort missed its lab check, of clean boundaries in metals. The median of three of our higher-energy boundaries stood for a polycrystal. The energies were measured hot, and ours are at 0 K. Works of separation are unchecked.", "our_tests": "These are of samples from all our crystals. Of 62 boundaries searched again, about three times as long and from other seeds, 4 fell by 3 to 5% in energy and no other by over 1%. In 30, grains 1.7 times as thick changed the energy by 1.3% on average (at most 6.5%), and the excess volume by 0.03 Å (10% of its mean). Relaxing 13 again, with no symmetry and the program's own tolerances and test for saddles, left 12 within 0.5%, while one grain of the other transformed. On six, VASP's r²SCAN was within 3% of our DFT code's in the work of separation, and in the energy within 4%, or 0.003 J/m² for a twin of 0.02.", "geometry": {"relation": "The upper grain is the lower one turned by 180° about the boundary's normal.", "disorientation_deg": 57, "lower_grain's_directions": {"x": "[1-100]", "y": "[11-2-1]"}, "r²SCAN_lattice_constants_A": [2.758, 2.758, 4.462], "in_series": ["symmetric tilt about [1-100], at 57° (the tilt angle, which is 0° on (0001))"]}, "boundary_energy_J_m2": {"r²SCAN": 1.586, "PBEsol": 1.718, "RPBE": 1.519}, "work_of_separation_J_m2": {"r²SCAN": 5.56, "PBEsol": 5.92, "RPBE": 4.84}, "agreement": "The methods agree on the sign of the boundary's energy, and span 13% of r²SCAN's value. The methods agree on the sign of the work of separation, and span 19% of r²SCAN's value.", "r²SCAN_plain_faces": {"about": "r²SCAN relaxed the perfect crystal's slab, 14 Å thick or more and in its smallest repeat, at the flat cut on this plane that the potential found weakest. Where the grains' planes differ, it's the mean of their two slabs. The work to those faces is the work of that cleaving less the boundary's energy.", "work_of_cleaving_the_perfect_crystal_J_m2": 7.19, "work_of_separation_to_those_faces_J_m2": 5.61}, "r²SCAN_form": {"about": "A bond joins atoms within 3.32 Å. An atom is disturbed if its nearest shells, of twelve or more atoms, lie, as a root mean square, over a tenth of the shortest bond from their places in either grain. A hole's radius is the distance from its middle to the nearest nucleus. Counts are for one boundary.", "excess_volume_A3_per_A2": 0.16, "repeat_in_coincidence_cells": 1, "repeat's_area_A2": 44.9, "the_boundary's_plane_is": "a mirror", "disturbed_atoms_per_nm2": 26.7, "net_bonds_missing_per_nm2": 4.5, "bonds_cut_in_separation_per_nm2": 53.4, "shortest_distances_A": {"bicrystal": {"Re–Re": 2.54}, "bulk": {"Re–Re": 2.74}}, "roomiest_hole's_radius_A": {"bicrystal": 2.06, "bulk": 1.94}}, "r²SCAN_sites": {"about": "The 8 most disturbed of the boundary's unlike sites, and then the bulk's.", "columns": ["element", "height_over_the_boundary_A", "in_each_repeat", "bonds", "shortest_bond_A", "mean_bond_A", "voronoi_volume_A3", "bader_charge_e"], "rows": [["Re", 0.0, 2, 10, 2.56, 2.67, 14.5, -0.07], ["Re", 0.0, 2, 14, 2.68, 2.92, 16.7, -0.02], ["Re", 1.27, 4, 11, 2.54, 2.7, 14.3, -0.03], ["Re", 1.57, 4, 12, 2.56, 2.82, 15.7, 0.02], ["Re", 2.4, 4, 12, 2.57, 2.76, 14.6, -0.03], ["Re", 3.02, 4, 12, 2.63, 2.78, 15.2, 0.03], ["Re", 3.68, 4, 12, 2.54, 2.75, 14.6, 0.01], ["Re", 4.38, 4, 12, 2.68, 2.75, 14.7, 0.02], ["Re", "bulk", null, 12, 2.74, 2.75, 14.7, 0.0]]}, "r²SCAN_other_forms": [{"repeat_in_coincidence_cells": 1, "boundary_energy_J_m2": 1.581, "excess_volume_A3_per_A2": 0.16}, {"repeat_in_coincidence_cells": 1, "boundary_energy_J_m2": 1.634, "excess_volume_A3_per_A2": 0.28}], "r²SCAN_structure": {"about": "The relaxed bicrystal, in Cartesian Å. One boundary lies at z = 12.60, and the other at about 0.", "cell": [[4.777, 0.0, 0.0], [0.0, 9.401, 0.0], [0.0, 0.0, 25.193]], "atoms": ["Re 0.33 5.67 0.00", "Re 4.45 0.97 0.00", "Re 2.79 4.33 0.00", "Re 1.99 9.03 0.00", "Re 2.04 2.02 1.27", "Re 2.74 6.72 1.27", "Re 0.30 7.91 1.57", "Re 4.48 3.21 1.57", "Re 2.89 9.19 2.40", "Re 1.88 4.49 2.40", "Re 0.40 0.94 3.02", "Re 4.38 5.65 3.02", "Re 2.83 2.25 3.68", "Re 1.95 6.96 3.68", "Re 0.40 3.36 4.38", "Re 4.38 8.06 4.38", "Re 1.99 9.37 4.96", "Re 2.79 4.67 4.96", "Re 4.37 1.12 5.67", "Re 0.40 5.82 5.67", "Re 2.79 7.05 6.30", "Re 1.99 2.35 6.30", "Re 0.40 8.29 6.92", "Re 4.37 3.59 6.92", "Re 2.79 0.03 7.63", "Re 1.99 4.73 7.63", "Re 4.38 6.04 8.22", "Re 0.40 1.34 8.22", "Re 1.95 7.15 8.92", "Re 2.83 2.45 8.92", "Re 4.38 8.46 9.58", "Re 0.40 3.76 9.58", "Re 1.88 0.21 10.19", "Re 2.89 4.91 10.19", "Re 0.30 6.19 11.02", "Re 4.48 1.49 11.02", "Re 2.04 2.68 11.32", "Re 2.74 7.38 11.32", "Re 1.99 5.07 12.60", "Re 2.79 0.37 12.60", "Re 4.45 3.73 12.60", "Re 0.33 8.43 12.60", "Re 2.74 7.38 13.87", "Re 2.04 2.68 13.87", "Re 4.48 1.49 14.17", "Re 0.30 6.19 14.17", "Re 1.88 0.21 15.00", "Re 2.89 4.91 15.00", "Re 4.38 8.46 15.61", "Re 0.40 3.76 15.61", "Re 1.95 7.15 16.28", "Re 2.83 2.45 16.28", "Re 4.38 6.04 16.98", "Re 0.40 1.34 16.98", "Re 2.79 0.03 17.56", "Re 1.99 4.73 17.56", "Re 0.40 8.29 18.27", "Re 4.37 3.59 18.27", "Re 1.99 2.35 18.89", "Re 2.79 7.05 18.89", "Re 4.37 1.12 19.52", "Re 0.40 5.82 19.52", "Re 1.99 9.37 20.23", "Re 2.79 4.67 20.23", "Re 0.40 3.36 20.81", "Re 4.38 8.06 20.81", "Re 2.83 2.25 21.51", "Re 1.95 6.96 21.51", "Re 0.40 0.94 22.18", "Re 4.38 5.65 22.18", "Re 2.89 9.19 22.79", "Re 1.88 4.49 22.79", "Re 4.48 3.21 23.62", "Re 0.30 7.91 23.62", "Re 2.74 6.72 23.92", "Re 2.04 2.02 23.92"]}, "run_times": ["search for the boundary's low forms, on the learned potential NEP89 (in LAMMPS) and the learned potential PET-MAD, 2 runs: 298 to 308 s each on 16 vCPUs (AMD EPYC, Intel Xeon).", "r²SCAN relaxation of the bulk, in our DFT code (2 atoms): 26 s on 16 vCPUs (AMD EPYC).", "r²SCAN relaxation of one form of the boundary, with single points of it and of the perfect crystal, in our DFT code, 3 runs (74 to 76 atoms): 319 to 687 s each on 16 vCPUs (AMD EPYC, Intel Xeon).", "r²SCAN single points of the bicrystal and the perfect crystal, in our DFT code (38 atoms): 876 s on 16 vCPUs (AMD EPYC).", "search for the weakest cut, on the learned potential PET-MAD (76 atoms): 123 s on 16 vCPUs (AMD EPYC).", "r²SCAN relaxation and single point of the cleaved cell, in our DFT code, 2 runs (76 atoms): 1,676 to 2,018 s each on 16 vCPUs (Intel Xeon, Intel Xeon Platinum 8488C).", "PBEsol relaxation of the bulk, in our DFT code (2 atoms): 17 s on 16 vCPUs (AMD EPYC).", "PBEsol single points of the bicrystal and the perfect crystal, in our DFT code (76 atoms): 30 s on one H100.", "PBEsol single point of the cleaved cell, in our DFT code (76 atoms): 27 s on one H100.", "RPBE relaxation of the bulk, in our DFT code (2 atoms): 18 s on 16 vCPUs (AMD EPYC).", "RPBE single points of the bicrystal and the perfect crystal, in our DFT code (76 atoms): 30 s on one H100.", "RPBE single point of the cleaved cell, in our DFT code (76 atoms): 28 s on one H100.", "r²SCAN single points of the bicrystal and the perfect crystal, in our DFT code, 2 runs (74 to 76 atoms): 59 to 64 s each on one H100.", "search for the perfect crystal's weakest flat cut, on the learned potential PET-MAD (44 atoms): 30 s on 8 vCPUs (AMD EPYC).", "r²SCAN relaxation and single point of the cleaved cell, in our DFT code (44 atoms): 21 s on one H100."]}